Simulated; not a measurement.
{"formula": "Na2FeF5", "space_group": "C2/c", "property": "band gap", "method": {"name": "HSE06, without phonons or spin–orbit coupling", "program": "dft", "known_error": "In our tests on 44 magnetic insulators of 3d metals, HSE06 missed the measured gap, mostly an edge of absorption, by 0.7 eV on average, and was usually too wide."}, "notes": ["Excitations within a partly filled d shell can absorb light far below this gap.", "Coordinates of k are in the reciprocal axes of the conventional cell.", "The remaining notes are on the crystal's structure and ground state.", "r²SCAN+U can choose the wrong magnetic order, or give one to a crystal that really has none."], "values": {"band_gap_eV": 4.98, "gap_type": "direct", "valence_top_at": "zone-boundary point k = (0, 0, 0.5)", "conduction_bottom_at": "zone-boundary point k = (0, 0, 0.5)", "least_direct_gap_eV": 4.98, "sizes_of_the_largest_moments_within_atomic_spheres_μB": {"Fe": 4.1, "F": 0.1}}, "structure": {"cell": {"a": 11.516, "b": 5.398, "c": 7.442, "beta": 113.36}, "sites": [["Na", "8f", 0.1393, 0.5006, 0.2575], ["Fe", "4a", 0, 0, 0], ["F", "4e", 0, 0.8475, 0.25], ["F", "8f", 0.0713, 0.3059, 0.4613], ["F", "8f", 0.1647, 0.1358, 0.1354]], "relaxed_in": "r²SCAN+U (U = 2.5 eV on Fe)", "starting_structure": "a calculated one from the Alexandria database"}, "ground_state": {"method": "r²SCAN+U", "program": "dft", "energy_above_hull_meV_per_atom": 11, "band_gap_eV": 3.64, "magnetic_order": "antiferromagnetic"}, "notes_on_the_results": {"notes": ["The valence bands are as high at Γ, to within 0.01 eV.", "The conduction bands are as low at the zone-boundary point k = (0.5, 0.5, −0.5), to within 0.01 eV."]}, "run_times": {"this_property": ["HSE06 single point with band energies (16 atoms, 30 k-points, bands at 6 k-points, spin-polarised): 29 s on 16 vCPUs (Intel Xeon 6975P-C)."]}}